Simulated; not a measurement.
{"formula": "KTlAgBr5", "space_group": "C2/c", "property": "orbital make-up of the electronic states", "method": {"name": "r²SCAN+rVV10, with Löwdin's projections of the states", "program": "our DFT code", "known_error": "In our tests on 61 crystals, our DFT code and VASP agreed within 0.05 eV on a centre and 1 point on a share nine times in ten, but another choice of orbitals often changes a share by 10 to 60% of itself, and typically moves a centre by 0.1 eV, or by 0.3 for an early metal's d and 0.7 for a metal's p."}, "notes": ["Our DFT code projects the states on free atoms' orbitals, made orthogonal by Löwdin's method, and our own script averages over energy, so counts and shares are approximate.", "A shell's centre is the mean energy of the middle 80% of its filled states, over all its element's atoms, and its marks are the means around their 10% and 90% points. Its count includes its share of the bonds, so a formally empty shell has one too.", "Energies are from the valence-band top, and states are counted down to −12 eV, or −17 for K 3p, Tl 6s, Tl 6p and Br 4p. A shell may have gaps between its marks, so its centre is a mean and needn't be a level. Weight in a distant band can pull a mark far out, and the centre too.", "The shares of the highest filled and the lowest empty state are means over any states that are degenerate with them. Those within 0.3 eV can differ, since a flatter band nearby can outweigh that state.", "The rest of the states lies in shells that aren't named, such as most elements' outer s, or in no orbital, as between the atoms. Most metals' empty p shells aren't projected on, so their neighbours' counts and shares take in part of that weight.", "These states are calculated without spin–orbit coupling, which would split Br 4p and Tl 6p.", "The remaining notes are on the crystal's structure and ground state.", "r²SCAN+rVV10 puts Cu's and Ag's filled d levels too high, so such a compound's gap is typically 1 to 2 eV too narrow, and can close."], "structure": {"cell": {"a": 9.596, "b": 12.728, "c": 9.489, "beta": 111.26}, "sites": [["K", "4e", 0, 0.3348, 0.25], ["Tl", "4e", 0, 0.6634, 0.25], ["Ag", "4a", 0, 0, 0], ["Br", "4e", 0, 0.0821, 0.25], ["Br", "8f", 0.1289, 0.2158, 0.6126], ["Br", "8f", 0.1831, 0.4519, 0.9655]], "relaxed_in": "r²SCAN+rVV10", "starting_structure": "a calculated one from the Alexandria database"}, "values": {"filled_shells": {"K 3p": {"electrons_per_atom": 6.0, "centre_eV": -13.32, "lower_mark_eV": -13.4, "upper_mark_eV": -13.3}, "Tl 6s": {"electrons_per_atom": 1.2, "centre_eV": -7.05, "lower_mark_eV": -12.6, "upper_mark_eV": -5.5}, "Tl 6p": {"electrons_per_atom": 1.4, "centre_eV": null, "lower_mark_eV": null, "upper_mark_eV": -2.4}, "Ag 4d": {"electrons_per_atom": 9.9, "centre_eV": -2.42, "lower_mark_eV": -3.7, "upper_mark_eV": -0.9}, "Br 4p": {"electrons_per_atom": 5.4, "centre_eV": -2.6, "lower_mark_eV": -4.3, "upper_mark_eV": -1.2}}, "shares_within_0.3_eV_of_the_valence_band_top_percent": {"Br 4p": 52, "Ag 4d": 37, "Tl 6p": 2, "Tl 6s": 1, "the rest": 8}, "shares_within_0.3_eV_of_the_conduction_band_bottom_percent": {"Br 4p": 51, "Tl 6s": 35, "Ag 4d": 2, "the rest": 11}, "shares_of_the_highest_filled_state_percent": {"Br 4p": 51, "Ag 4d": 38, "Tl 6p": 2, "the rest": 9}, "shares_of_the_lowest_empty_state_percent": {"Br 4p": 45, "Tl 6s": 31, "Ag 4d": 5, "the rest": 19}}, "ground_state": {"method": "r²SCAN+rVV10", "program": "our DFT code", "energy_above_hull_meV_per_atom": 42, "magnetic_order": "none"}, "notes_on_the_results": {"notes": ["Part of Tl 6p lies far down, among the s bands, which pull its lower mark down to −15.3 eV, and can pull its centre too, which comes out at −6.53 eV, so neither is given as a value.", "The highest energy at which K 3p holds most of the states is −13.26 eV, and the next band begins 1.35 eV above that."]}, "run_times": {"this_property": ["Our DFT code, r²SCAN+rVV10 single point with density of states (16 atoms, 4×4×4 k-mesh, 448-point k-mesh for the density of states): 72 s on 16 vCPUs (Intel Xeon)."]}}